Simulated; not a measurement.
{"formula": "Sr2ZnAl", "space_group": "R3m", "property": "surface energy and work function", "of": {"face": "(0 0 0 1)", "terminations": ["Sr, with ZnAl at 2.16 Å beneath it as cut", "Sr, with ZnAl at 2.15 Å beneath it as cut"]}, "method": {"name": "r²SCAN+rVV10 on a slab", "program": "dft", "known_error": "In our r²SCAN tests on four faces of Fe and Ni, work functions were 0.25 to 1.0 eV too low, and Fe's mean surface energy matched measurement; other magnets' are untested."}, "notes": ["The slab was started in the crystal's magnetic order, and no other was tried at the face.", "The surface stress is rough: in our test on one face of a metal, it went from 0.8 to 1.9 N/m with the mesh and the thickness.", "Layers, chains or molecules can stay where the learned potential left them, with forces under the limit, so the outer atoms' moves are unsure.", "The cut breaks no bond between nearest neighbours.", "The slab's two sides differ, so its energy and stress are their means, and any pair of numbers is in the order of the terminations.", "The slab is bare and stoichiometric. A learned potential (PET-OMat) chose its cut and starting positions, from which r²SCAN+rVV10 relaxed it, with its middle held. A reconstruction may have been missed, and no other thickness was tried."], "caution": "The crystal's structure or ground state is in some doubt; see the notes after the results.", "structure": {"cell": {"a": 4.49, "c": 24.187}, "sites": [["Sr", "3a", 0, 0, 0], ["Sr", "3a", 0, 0, 0.1783], ["Zn", "3a", 0, 0, 0.4219], ["Al", "3a", 0, 0, 0.7566]], "relaxed_in": "r²SCAN+rVV10", "starting_structure": "a calculated one from the Alexandria database", "slab": {"atoms": 8, "thickness_A": 16.1, "surface_cell": {"a": 4.49, "b": 4.49, "gamma": 120.0}}}, "values": {"mean_surface_energy_J_per_m2": 0.3, "cleavage_energy_meV_per_A2": 38.0, "work_function_eV": [2.63, 2.69], "mean_tensile_surface_stress_averaged_over_directions_N_per_m": -0.4, "outer_atoms_move_out_from_slab_middle_A": [{"Sr": -0.1}, {"Sr": -0.11}]}, "ground_state": {"method": "r²SCAN+rVV10", "program": "dft", "energy_above_hull_meV_per_atom": 18, "magnetic_order": "ferromagnetic", "kind_of_order_is_decided_in_this_method": false}, "notes_on_the_results": {"notes": ["The remaining notes are on the crystal's structure and ground state.", "The magnetic order is undecided, since no order with opposed spins was tried. DFT often gives a metal weak moments that the real one lacks, so this one's may not be real."]}, "run_times": {"this_property": ["The learned potential PET-OMat, first guess at the structure, which DFT may not use (4 atoms): 11 s on 4 vCPUs (AMD EPYC).", "The learned potential PET-OMat, screening and relaxations of candidate slabs (at most 96 atoms, 12 faces): 73 s on 16 vCPUs (AMD EPYC).", "r²SCAN+rVV10 relaxation in a fixed cell (8 atoms, 81 k-points, spin-polarised, cell with vacuum, 4 steps): 27 s on 16 vCPUs (Intel Xeon).", "r²SCAN+rVV10 single point, 2 runs (spin-polarised): 14 s (8 atoms, 169 k-points, cell with vacuum) and 46 s (4 atoms, 1,521 k-points) on 16 vCPUs (AMD EPYC).", "Together these used 43 vCPU-minutes."]}}